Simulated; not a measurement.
{"formula": "Tb2Sn2O7", "space_group": "Fd-3m", "property": "electric field gradients and quadrupole couplings", "method": {"name": "r²SCAN", "program": "our DFT code", "known_error": "In our tests on 74 crystals, 83 quadrupole couplings of various elements lay typically 10% from the measured ones, and within 25% four times in five, though small ones can be far off."}, "notes": ["The gradients are for atoms at rest. Vzz is the tensor's principal value of largest size. A coupling is the size of eQVzz/h, for the isotope's tabulated quadrupole moment Q (Stone, IAEA, INDC(NDS)-0833, 2021). A site's number counts its element's sites in the structure's order.", "Spin–orbit coupling is left out, which can move the gradients at and beside Sn. In our tests it moved some heavy elements' by next to nothing, and Bi's in Bi₂Se₃ by over half.", "Any hyperfine field from the 4f moments of Tb is left out.", "The remaining notes are on the crystal's structure and ground state.", "Tb is calculated as trivalent, with its 4f electrons held in the core, so their moment and levels are left out. Its PAW file is pslibrary's, regenerated with an added f projector that was set by agreement with VASP.", "Tb's filled 4f level can really lie above the anions' bands, and narrow the gap greatly.", "The gap in r²SCAN is usually too narrow, unless a real 4f level lies inside it.", "The ground state's values with spin–orbit coupling are our DFT code's without it, plus the changes that VASP finds in r²SCAN, since our DFT code can't add it with our PAW files that hold 4f electrons in the core."], "values": {"sites": {"Tb": {"Vzz_1e21_V_per_m2": null}, "Sn": {"Vzz_1e21_V_per_m2": 9.32, "asymmetry": 0.0}, "O1": {"Vzz_1e21_V_per_m2": 0.0}, "O2": {"Vzz_1e21_V_per_m2": -5.33, "asymmetry": 0.32, "Vzz_axis": "along ⟨110⟩", "isotope": "17O", "quadrupole_coupling_size_MHz": 3.3, "highest_NQR_line_MHz": 0.971}}}, "structure": {"origin_choice": 2, "cell": {"a": 10.417}, "sites": [["Tb", "16c", 0, 0, 0], ["Sn", "16d", 0.5, 0.5, 0.5], ["O", "8a", 0.125, 0.125, 0.125], ["O", "48f", 0.4128, 0.125, 0.125]], "relaxed_in": "r²SCAN", "starting_structure": "a calculated one from the Materials Project"}, "ground_state": {"method": "r²SCAN", "program": "our DFT code", "energy_above_hull_meV_per_atom": 0, "magnetic_order_without_4f_moments": "none"}, "notes_on_the_results": {"notes": ["In 10²¹ V/m², Vzz comes out as −19.4 (asymmetry 0.00) at Tb. That isn't given as a value, since the 4f electrons are frozen as a round shell, which leaves out their own gradient.", "By Löwdin's projections, O2's p orbital along the axis of Vzz holds 1.78 electrons, and the two across it 1.65 each on average. These counts move charge from anions to cations, so they compare only between sites with like neighbours, and to about 0.03 electron. In our tests an imbalance of under 0.2 electron followed the gradient poorly."]}, "run_times": {"this_property": ["Our DFT code, r²SCAN single point with electric field gradients (22 atoms, 5×5×5 k-mesh): 9 s on 4 vCPUs (AMD EPYC).", "Our DFT code, r²SCAN single point (22 atoms, 5×5×5 k-mesh): 12 s on 4 vCPUs (AMD EPYC).", "Together these used 84 vCPU-seconds."]}}